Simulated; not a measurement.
{"formula": "La2Y2In3", "space_group": "Cmmm", "property": "magnetic ground state among collinear orders", "method": {"name": "r²SCAN", "program": "dft", "known_error": "On metals with no moment on V to Ni or in an f shell in our tests, it told rightly whether a magnet has a net moment or is an antiferromagnet in 4 of 7, gave moments to 7 of 18 that have no magnetic order, and made weak magnets' moments several times too large. Its competing phases and elements may have used any of our builds. Put on one zero, their energies agreed within 0.13 meV per atom in nine of ten, but about one magnetic run in fifty ended in another state."}, "notes": ["The moments are spins alone, and a site's is that within a sphere whose radius is about 0.4 of its atom's shortest bond."], "caution": "Some of these results are doubtful; see the notes after them.", "values": {"magnetic_order": "antiferromagnetic", "kind_of_order_is_decided_in_this_method": false, "net_moment_μB_per_formula_unit": 0.0, "site_moments_μB": {"La": [0.24, -0.24], "Y": [0.17, -0.17]}, "list_of_orders": [{"order": "the ground state's order (spins opposed in none of the La–La pairs at 4.02 Å, all of the Y–Y pairs at 4.26 Å and all of the La–Y pairs at 4.38 Å)", "energy_meV_per_magnetic_atom": -1.3}, {"order": "spins opposed in none of the La–La pairs at 4.02 Å, all of the Y–Y pairs at 4.26 Å and half of the La–Y pairs at 4.38 Å", "energy_meV_per_magnetic_atom": -0.1}, {"order": "La opposed to Y (spins opposed in none of the La–La pairs at 4.02 Å, none of the Y–Y pairs at 4.26 Å and all of the La–Y pairs at 4.38 Å)", "energy_meV_per_magnetic_atom": 0}]}, "structure": {"cell": {"a": 3.55, "b": 33.27, "c": 3.537}, "sites": [["La", "4i", 0, 0.1958, 0], ["Y", "4i", 0, 0.0641, 0], ["In", "2c", 0.5, 0, 0.5], ["In", "4j", 0, 0.3718, 0.5]], "relaxed_in": "r²SCAN", "starting_structure": "a calculated one from the Alexandria database"}, "ground_state": {"method": "r²SCAN", "program": "dft", "energy_above_hull_meV_per_atom": 126}, "notes_on_the_results": {"notes": ["By their coarse meshes of k-points, the list's energies can be several meV off.", "The magnetic order is undecided, since the lowest states are too close to rank with confidence. One of them has a net moment of 0.9 μB per formula unit, and the values are for another. Spins are parallel out to 4.02 Å, and opposed in all of the Y–Y pairs at 4.26 Å and in all of the La–Y pairs at 4.38 Å. DFT often gives a metal weak moments that the real one lacks, so this one's may not be real.", "This is the lowest state found from 27 collinear starts. The list's distances and energies, per La or Y atom, are from rougher runs with fewer k-points, on the structure relaxed from parallel spins. With the full k-points, and relaxed only where that promised a gain, this state lies 2.0 meV per La or Y atom below the state that parallel spins led to. Relaxing this order promised next to no gain, so its structure is the one to which the parallel start relaxed. Some spins of a parallel start turned over by themselves, so there is no relaxed parallel state to compare with. The list leaves out further states, from +1.8 up."]}}